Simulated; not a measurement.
{"formula": "Ag3CoF6", "space_group": "Immm", "property": "refractive index and optical absorption", "method": {"name": "r²SCAN+U by independent particles, moved to HSE06's gap, without excitons, local fields, phonons or spin–orbit coupling", "program": "dft"}, "notes": ["The onsets share the error of HSE06's gap. In our tests on eight compounds of Cr, Fe, Co or Ni without moments, HSE06's gap was always wider than the measured one, by 0.5 to 2.3 eV, about as much as it lay above plain r²SCAN's.", "The remaining notes are on the crystal's structure and ground state.", "r²SCAN+U puts Cu's and Ag's filled d levels too high, so such a compound's gap is typically 1 to 2 eV too narrow, and can close."], "caution": "Some of these results are doubtful; see the notes after them.", "structure": {"cell": {"a": 5.41, "b": 6.255, "c": 8.271}, "sites": [["Ag", "2a", 0, 0, 0], ["Ag", "4j", 0.5, 0, 0.2797], ["Co", "2c", 0.5, 0.5, 0], ["F", "4i", 0, 0, 0.2776], ["F", "8n", 0.2572, 0.295, 0]], "relaxed_in": "r²SCAN+U (U = 2.3 eV on Co)", "starting_structure": "a calculated one from the Open Quantum Materials Database"}, "values": {"refractive_index_at_long_wavelengths": 1.85, "electronic_permittivity": 3.43, "refractive_index_at_589_nm": 1.94, "refractive_index_at_589_nm_by_polarisation": {"along a": 1.92, "along b": 1.93, "along c": 1.96}, "birefringence_at_long_wavelengths": 0.031, "birefringence_at_589_nm": 0.046, "abbe_number": 12, "onset_of_direct_absorption_at_1_per_μm_eV": 3.31, "onset_above_band_gap_eV": 0.72, "onset_of_direct_absorption_at_10_per_μm_eV": 3.8, "direct_absorption_at_589_nm_per_μm": 0, "efficiency_of_an_ideal_solar_cell_0.5_μm_thick_by_direct_absorption_percent": 1.6}, "ground_state": {"method": "r²SCAN+U", "program": "dft", "energy_above_hull_meV_per_atom": 92, "magnetic_order": "none"}, "notes_on_the_results": {"notes": ["The shift to HSE06's gap, of 1.34 eV, is probably set by d or f levels. It would then be false for the other transitions, and this spectrum far from the real one.", "Every transition is moved up by 1.34 eV, which makes the least direct gap 3.14 eV, as in HSE06. The band gap in HSE06 is 2.58 eV, and without phonons nothing is absorbed between the two.", "The transition across r²SCAN+U's least direct gap, at Γ, is forbidden or nearly so: its Kane energy 2|p|²/m is under 0.01 eV. The first transition at that point whose mean Kane energy is 1 eV or more lies 2.73 eV higher.", "Some polarisation reaches 1 per μm at 3.26 eV, and at 3.43 eV all of them do, a spread of 0.16 eV. By axis, it is first reached at 3.43 eV along a, 3.31 eV along b and 3.26 eV along c.", "Up to 10 eV, the mean ε₂, smoothed by 0.1 eV, has peaks of 6.7 at 4.1 eV, 1.5 at 7.8 eV and 2.8 at 9.6 eV.", "Sunlight (AM1.5G) offers 5.3 mA/cm² above the band gap of 2.58 eV, of which a film 500 nm thick on a mirror, with no reflection at its front, absorbs 0.8 by direct transitions. With only the radiative loss of a perfect absorber with that gap, a film's efficiency would be 1.6%. With so indirect a gap a real film also absorbs with a phonon's help, as silicon does, and could be far more efficient.", "If this gap lies between the filled and the empty d levels of Co, HSE06 may overstate it, since in pyrite it sets such levels over 1 eV farther apart than GW does (Zhang and Jiang, 2021, Front. Chem. 9, 747972). The onsets would then be too high, and the index too low.", "The remaining notes are on the crystal's structure and ground state.", "The crystal's relaxation began in space group Fm-3m with 10 atoms in the primitive cell, and didn't keep that symmetry.", "The crystal lies 92 meV per atom above another structure of this formula, one from Alexandria in space group P2_1/c."], "on_the_method": {"known_error": "In our test on pyrite, in which so large a shift was set by d levels, this method put the edge of absorption over 1 eV too high."}}, "run_times": {"this_property": ["HSE06 single point with band energies (10 atoms, 5×5×5 k-mesh, bands at 6 k-points): 26 s on 16 vCPUs (AMD EPYC).", "r²SCAN+U single point with independent-particle optics (10 atoms, 288 k-points, 144-point k-mesh for the optics, 94 bands, k·p interpolation between the k-points): 47 s on 4 vCPUs (AMD EPYC).", "r²SCAN+U single point with independent-particle optics (10 atoms, 288 k-points, 1 k-point for the optics, 20 empty bands): 20 s on 4 vCPUs (AMD EPYC).", "Together these used 11 vCPU-minutes."]}}